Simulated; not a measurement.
{"formula": "RbSc(SeO3)2", "space_group": "P6_3mc", "property": "spin–orbit splittings at the band edges", "method": {"name": "r²SCAN with spin–orbit coupling", "program": "dft", "known_error": "In our tests on 11 semiconductors with no atom heavier than tellurium, r²SCAN's split-off energies were typically 5% under the measured ones (in Carrier and Wei, arXiv:cond-mat/0403409), while its gaps are usually too narrow, and its spin splittings have had only one test against measurement (Sakano et al., arXiv:1205.3005)."}, "notes": ["The bands, and so the gap, were made self-consistent with spin–orbit coupling, with no atom moved.", "Coordinates of k are in the reciprocal axes of the conventional cell.", "The remaining notes are on the crystal's structure and ground state.", "The gap in r²SCAN is typically 20 to 30% too narrow, by our tests."], "values": {"r²SCAN_gap_without_the_coupling_eV": 4.72, "r²SCAN_gap_with_the_coupling_eV": 4.72, "valence_top_at": "near k = (0.08, 0.08, 0)", "conduction_bottom_at": "Γ", "valence_spin_splitting_meV": 1, "conduction_spin_splitting_meV": 0, "conduction_spin_splitting_coefficient_α_eV_Å": "under 0.05"}, "measured": ["Measured: optical gap 4.9 eV (298 K, UV-vis diffuse reflectance)."], "structure": {"cell": {"a": 5.622, "c": 12.263}, "sites": [["Rb", "2b", "1/3", "2/3", 0], ["Sc", "2b", "1/3", "2/3", 0.3092], ["Se", "2a", 0, 0, 0.3441], ["Se", "2b", "1/3", "2/3", 0.6527], ["O", "6c", 0.1559, 0.8441, 0.4084], ["O", "6c", 0.4904, 0.5096, 0.7119]], "relaxed_in": "r²SCAN", "starting_structure": "a measured one from the Crystallography Open Database"}, "ground_state": {"method": "r²SCAN", "program": "dft", "energy_above_hull_meV_per_atom": 0, "magnetic_order": "none"}, "notes_on_the_results": {"notes": ["Without the coupling, neither edge is a threefold level that lies clear of the other bands, so no split-off energy is given.", "Spins at the valence edge: the band's two branches lie 1.1 meV apart. The edge lies 0.186 Å⁻¹ from Γ, where time reversal makes them meet, and 11 meV higher than the band there. That is more than the splitting, so the edge has been moved by something else, and no linear coefficient describes it.", "Spins at the conduction edge: the band's two branches lie within 1 meV of each other. Near Γ they have no splitting that is linear in k, or one with a coefficient under 0.05 eV Å. The fit gives about 0.042, which is too small to be resolved here."]}, "run_times": {"this_property": ["r²SCAN+SOC single point with band energies (20 atoms, 32 k-points, with a search for the band edges over many further k-points): 55 s on 16 vCPUs (AMD EPYC)."]}}